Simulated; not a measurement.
{"formula": "YRu2As2", "space_group": "I4/mmm", "property": "Mössbauer parameters", "of": {"nucleus": "99Ru"}, "method": {"name": "r²SCAN", "program": "dft", "known_error": "In our tests its isomer shifts missed 11 measured ones by 0.06 mm/s on average, of a range of 1.9."}, "notes": ["The parameters are for atoms at rest. Velocities are for the γ ray of 89.4 keV. The coupling is eQVzz, for the excited level's tabulated quadrupole moment Q of +231 mb (Stone, IAEA, INDC(NDS)-0833, 2021).", "The isomer shift is against Ru metal, from the density at the nucleus by a straight line that is fitted to the measured shifts of 11 sites. Four of those are complex ions, which we calculated in salts of our own choice. We haven't compared this nucleus's calculated couplings with measured ones."], "structure": {"cell": {"a": 4.161, "c": 10.081}, "sites": [["Y", "2a", 0, 0, 0], ["Ru", "4d", 0, 0.5, 0.25], ["As", "4e", 0, 0, 0.372]], "relaxed_in": "r²SCAN", "starting_structure": "a calculated one from the Open Quantum Materials Database"}, "values": {"sites": {"Ru": {"isomer_shift_mm_per_s": -0.58, "quadrupole_coupling_mm_per_s": -0.06, "Vzz_1e21_V_per_m2": -0.84, "asymmetry": 0, "Vzz_axis": "along c"}}}, "ground_state": {"method": "r²SCAN", "program": "dft", "energy_above_hull_meV_per_atom": 75, "magnetic_order": "none"}, "notes_on_the_results": {"notes": ["By Löwdin's projections, Ru's d orbitals hold 7.58 electrons, and dxy + dx²−y² − (dxz + dyz)/2 − dz² is −0.18, with z along the axis of Vzz. These counts move charge from anions to cations, so they compare only between sites with like neighbours, and to about 0.03 electron. A positive imbalance makes Vzz more positive, but uneven p orbitals, which aren't counted, often outweigh it."]}, "run_times": {"this_property": ["r²SCAN single point with electric field gradients, 2 runs (5 atoms): 22 s (2,025 k-points) and 37 s (4,608 k-points) on 4 vCPUs (Intel Xeon).", "r²SCAN single point (5 atoms, 972 k-points): 15 s on 4 vCPUs (Intel Xeon).", "Together these used 4.9 vCPU-minutes."]}}